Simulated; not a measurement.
{"formula": "Cs2NaGeSb2", "space_group": "Ibam", "property": "orbital make-up of the electronic states", "method": {"name": "r²SCAN+rVV10, with Löwdin's projections of the states", "program": "our DFT code", "known_error": "In our tests on 61 crystals, our DFT code and VASP agreed within 0.05 eV on a centre and 1 point on a share nine times in ten, but another choice of orbitals often changes a share by 10 to 60% of itself, and typically moves a centre by 0.1 eV, or by 0.3 for an early metal's d and 0.7 for a metal's p."}, "notes": ["Our DFT code projects the states on free atoms' orbitals, made orthogonal by Löwdin's method, and our own script averages over energy, so counts and shares are approximate.", "A shell's centre is the mean energy of the middle 80% of its filled states, over all its element's atoms, and its marks are the means around their 10% and 90% points. Its count includes its share of the bonds, so a formally empty shell has one too.", "Energies are from the Fermi level, and states are counted down to −17 eV. A shell may have gaps between its marks, so its centre is a mean and needn't be a level. Weight in a distant band can pull a mark far out, and the centre too.", "Densities of states are of both spins, and are converged to about 5%, except beside narrow peaks and in dips. Those at the Fermi level are averaged over about 0.1 eV, so beside a steep edge they take in its tail.", "The empty d shell of Cs isn't projected on, though those of Ca, Sr and Ba are. So the other atoms' figures take in part of that weight, and can read up to about a fifth higher than they would beside one of those three.", "The rest of the states lies in shells that aren't named, such as most elements' outer s, or in no orbital, as between the atoms. Most metals' empty p shells aren't projected on, so their neighbours' counts and shares take in part of that weight.", "These states are calculated without spin–orbit coupling, which would split Cs 5p and Sb 5p."], "structure": {"cell": {"a": 7.376, "b": 16.755, "c": 7.213}, "sites": [["Cs", "8j", 0.232, 0.1712, 0], ["Na", "4a", 0, 0, 0.25], ["Ge", "4b", 0.5, 0, 0.25], ["Sb", "8j", 0.2118, 0.4103, 0]], "relaxed_in": "r²SCAN+rVV10", "starting_structure": "a calculated one from the Alexandria database"}, "values": {"filled_shells": {"Cs 5p": {"electrons_per_atom": 6.0, "centre_eV": -10.18, "lower_mark_eV": -10.5, "upper_mark_eV": -9.7}, "Ge 4s": {"electrons_per_atom": 1.7, "centre_eV": -8.24, "lower_mark_eV": -11.4, "upper_mark_eV": -2.4}, "Ge 4p": {"electrons_per_atom": 2.5, "centre_eV": null, "lower_mark_eV": null, "upper_mark_eV": -2.0}, "Sb 5s": {"electrons_per_atom": 1.7, "centre_eV": -8.87, "lower_mark_eV": -11.0, "upper_mark_eV": -5.9}, "Sb 5p": {"electrons_per_atom": 4.1, "centre_eV": -2.03, "lower_mark_eV": -5.0, "upper_mark_eV": -0.7}}, "states_at_the_fermi_level_per_eV_per_atom": 0.27, "mean_states_per_eV_per_atom_in_ranges_from_the_fermi_level": {"−1.5 to 0 eV": 0.42, "−0.3 to 0 eV": 0.5, "0 to 0.3 eV": 0.21, "0 to 1.5 eV": 0.27}, "shares_at_the_fermi_level_percent": {"Sb 5p": 57, "Ge 4s": 19, "Ge 4p": 4, "the rest": 19}, "states_at_the_fermi_level_per_eV_per_atom_of_its_element": {"Ge 4s": 0.3, "Ge 4p": 0.068, "Sb 5s": 0.004, "Sb 5p": 0.46}}, "ground_state": {"method": "r²SCAN+rVV10", "program": "our DFT code", "energy_above_hull_meV_per_atom": 36, "magnetic_order": "none"}, "notes_on_the_results": {"notes": ["Part of Ge 4p lies far down, among the s bands, which pull its lower mark down to −9.5 eV, and can pull its centre too, which comes out at −3.72 eV, so neither is given as a value.", "Within 1.5 eV of the Fermi level the density of states, per eV and atom and averaged over about 0.1 eV, is highest (0.81) at −1.00 eV. It stays above half of that from −1.78 to −0.88 eV, which reaches beyond those 1.5 eV. Unaveraged, it is under 0.002, as in a gap or a very light band, from about −0.78 to −0.38 eV."]}, "run_times": {"this_property": ["Our DFT code, r²SCAN+rVV10 single point with density of states (12 atoms, 6×6×6 k-mesh, 10×10×10 k-mesh for the density of states): 82 s on 16 vCPUs (Intel Xeon)."]}}